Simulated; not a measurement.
{"formula": "Ba5Zn2In", "space_group": "I4/mcm", "property": "relaxed structure and formation energy", "method": {"name": "r²SCAN", "program": "dft", "known_error": "On alloys and other crystals with few anions or none in our tests, it missed measured formation enthalpies by 0.05 eV per atom and volumes by 1.5% on average. Its competing phases and elements may have used any of our builds. Put on one zero, their energies agreed within 0.13 meV per atom in nine of ten, but about one magnetic run in fifty ended in another state."}, "notes": ["The hull is built from a list of measured and predicted phases of these elements, in the same method. Most of those were relaxed by a learned potential and then loosely by DFT, which in a few left the potential's cell as it was.", "The states at the Fermi level are averaged over about 0.1 eV.", "A label such as Ba1 counts that element's sites, in the structure's order.", "The formation energy is relative to bcc Ba, hcp Zn and tetragonal In.", "Our list of phases has no other structure of this formula, so none was compared."], "caution": "Some of these results are doubtful; see the notes after them.", "values": {"formation_energy_eV_per_atom": -0.252, "energy_above_hull_meV_per_atom": 23, "cohesive_energy_eV_per_atom": 2.19, "band_gap_eV": 0.0, "states_at_fermi_level_per_eV_per_atom": 0.58, "unenhanced_sommerfeld_coefficient_mJ_per_K2_per_mol_of_atoms": 1.37, "density_g_per_cm3": 4.53, "volume_Å3_per_atom": 42.69, "magnetic_order": "ferrimagnetic", "kind_of_order_is_decided_in_this_method": true, "net_moment_μB_per_formula_unit": 0.22, "dimensions_of_bonding": 3, "is_polar": false, "nearest_neighbours_Å": {"Zn–Zn": 2.48, "Ba–Zn": 3.59, "Ba–In": 3.7}, "neighbours": {"Ba1": "4 Zn at 3.59 Å and 8 Ba at 4.12 Å", "Ba2": "3 Zn (2 at 3.68 and 1 at 3.71 Å), 2 In at 3.70 Å and 8 Ba at 4.09 to 4.57 Å", "Zn": "1 Zn at 2.48 Å and 8 Ba (2 at 3.59, 4 at 3.68 and 2 at 3.71 Å)", "In": "8 Ba at 3.70 Å"}, "lowest_mixture_of_other_formulas": [{"formula": "Ba28In11", "space_group": "Imm2", "share_of_atoms": 0.443, "formation_energy_eV_per_atom": -0.395, "structure_is_by_analogy": true}, {"formula": "Ba2Zn", "space_group": "I4/mmm", "share_of_atoms": 0.315, "formation_energy_eV_per_atom": -0.149, "structure_is_from": "the Materials Project"}, {"formula": "Ba2Zn3", "space_group": "Immm", "share_of_atoms": 0.241, "formation_energy_eV_per_atom": -0.215, "structure_is_from": "Alexandria"}], "energy_above_that_mixture_meV_per_atom": 23}, "structure": {"cell": {"a": 8.721, "c": 17.96}, "sites": [["Ba", "4c", 0, 0, 0], ["Ba", "16l", 0.1851, 0.6851, 0.1452], ["Zn", "8h", 0.3995, 0.8995, 0], ["In", "4a", 0, 0, 0.25]], "relaxed_in": "r²SCAN", "before_relaxation": {"source": "a calculated one from the Alexandria database", "space_group": "I4/mcm", "cell": {"a": 9.216, "c": 16.065}, "sites": [["Ba", "4c", 0, 0, 0], ["Ba", "16l", 0.1736, 0.6736, 0.1418], ["Zn", "8h", 0.3941, 0.8941, 0], ["In", "4a", 0, 0, 0.25]]}}, "notes_on_the_results": {"notes": ["DFT reaches this structure both by itself and after a learned potential has taken the relaxation's first steps. No distortion of lower symmetry was looked for, except any that an order of spins or orbitals brings, so the crystal may be unstable against one.", "DFT often gives a metal weak moments that the real one lacks, so this one's may not be real.", "In its magnetic order, a distortion strains the crystal by up to 2.0% and shifts atoms by up to 0.07 Å, which is averaged out in the structure that is given."]}, "run_times": {"relaxation_and_ground_state": ["The learned potential PET-MAD, first guess at the structure, which DFT may not use (16 atoms): 15 s on 4 vCPUs (AMD EPYC).", "r²SCAN single point, 3 runs (16 atoms): from 17 s (75 k-points, light settings) to 1.9 min (16 k-points, spin-polarised) on 4 vCPUs (AMD EPYC), summing to 3.0 min.", "r²SCAN single point, 9 runs (spin-polarised, light settings): from 11 s to 51 s (both of those: 16 atoms, 75 k-points) on 16 vCPUs (AMD EPYC), summing to 3.7 min.", "r²SCAN relaxation, 12 runs (16 atoms): from 11 s (75 k-points, 4 steps) to 2.7 min (75 k-points, spin-polarised, 7 steps) on 16 vCPUs (AMD EPYC), summing to 11 min.", "r²SCAN single point with band energies (16 atoms, 128 k-points, bands at 80 k-points, spin-polarised): 1.9 min on 16 vCPUs (AMD EPYC).", "Together these used 4.7 vCPU-hours."]}}